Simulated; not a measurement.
{"formula": "ZrCuAuAl", "space_group": "P-6m2", "property": "orbital make-up of the electronic states", "method": {"name": "r²SCAN, with Löwdin's projections of the states", "program": "our DFT code", "known_error": "In our tests on 61 crystals, our DFT code and VASP agreed within 0.05 eV on a centre and 1 point on a share nine times in ten, but another choice of orbitals often changes a share by 10 to 60% of itself, and typically moves a centre by 0.1 eV, or by 0.3 for an early metal's d and 0.7 for a metal's p."}, "notes": ["Our DFT code projects the states on free atoms' orbitals, made orthogonal by Löwdin's method, and our own script averages over energy, so counts and shares are approximate.", "A shell's centre is the mean energy of the middle 80% of its filled states, over all its element's atoms, and its marks are the means around their 10% and 90% points. Its count includes its share of the bonds, so a formally empty shell has one too.", "Energies are from the Fermi level, and states are counted down to −12 eV, or −17 for Zr 4d and Al 3p. A shell may have gaps between its marks, so its centre is a mean and needn't be a level. Weight in a distant band can pull a mark far out, and the centre too.", "Densities of states are of both spins, and are converged to about 5%, except beside narrow peaks and in dips. Those at the Fermi level are averaged over about 0.1 eV, so beside a steep edge they take in its tail.", "The rest of the states lies in shells that aren't named, such as most elements' outer s, or in no orbital, as between the atoms. Most metals' empty p shells aren't projected on, so their neighbours' counts and shares take in part of that weight.", "These states are calculated without spin–orbit coupling, which would split Au 5d."], "values": {"filled_shells": {"Zr 4d": {"electrons_per_atom": 3.2, "centre_eV": -2.63, "lower_mark_eV": -6.6, "upper_mark_eV": -0.4}, "Cu 3d": {"electrons_per_atom": 9.7, "centre_eV": -3.6, "lower_mark_eV": -4.5, "upper_mark_eV": -2.8}, "Au 5d": {"electrons_per_atom": 9.5, "centre_eV": -6.01, "lower_mark_eV": -7.0, "upper_mark_eV": -4.1}, "Al 3p": {"electrons_per_atom": 2.7, "centre_eV": -3.37, "lower_mark_eV": -7.1, "upper_mark_eV": -0.8}}, "states_at_the_fermi_level_per_eV_per_atom": 0.5, "mean_states_per_eV_per_atom_in_ranges_from_the_fermi_level": {"−1.5 to 0 eV": 0.47, "−0.3 to 0 eV": 0.36, "0 to 0.3 eV": 0.42, "0 to 1.5 eV": 0.49}, "shares_at_the_fermi_level_percent": {"Zr 4d": 53, "Al 3p": 25, "Au 5d": 8, "Cu 3d": 6, "the rest": 7}, "states_at_the_fermi_level_per_eV_per_atom_of_its_element": {"Zr 4d": 1.05, "Cu 3d": 0.12, "Au 5d": 0.16, "Al 3p": 0.5}}, "structure": {"cell": {"a": 4.312, "c": 8.406}, "sites": [["Zr", "1a", 0, 0, 0], ["Zr", "1d", "1/3", "2/3", 0.5], ["Cu", "2g", 0, 0, 0.3453], ["Au", "2h", "1/3", "2/3", 0.1681], ["Al", "2i", "2/3", "1/3", 0.277]], "relaxed_in": "r²SCAN", "starting_structure": "a calculated one from the Open Quantum Materials Database"}, "ground_state": {"method": "r²SCAN", "program": "our DFT code", "energy_above_hull_meV_per_atom": 26, "magnetic_order": "none"}, "notes_on_the_results": {"notes": ["Within 1.5 eV of the Fermi level the density of states, per eV and atom and averaged over about 0.1 eV, is highest (1.02) at +1.25 eV. Within 1.5 eV of the Fermi level it is lowest (0.19) at +0.75 eV."]}, "run_times": {"this_property": ["Our DFT code, r²SCAN single point with density of states (8 atoms, 500 k-points, 2,592-point k-mesh for the density of states): 94 s on 4 vCPUs (Intel Xeon)."]}}